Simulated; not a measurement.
{"formula": "Ta4GeC2P", "space_group": "P-6m2", "property": "plasma frequency and Fermi velocity", "method": {"name": "r²SCAN", "program": "The DFT code and BoltzTraP2 26.3.1", "known_error": "In our tests on 28 metals, its plasma frequencies missed the measured ones by 13% in the median and were mostly too high, most of all in the magnets Fe and FeSn, at 1.7 and 2.6 times the measured."}, "notes": ["BoltzTraP2 interpolated the bands from 176 irreducible k-points. The sums over the Fermi surface are at 300 K, without spin–orbit coupling. The plasma frequency is Drude's, unscreened. All electrons are taken to have one mean free path λ, which isn't calculated. Correlations that make electrons heavier are left out."], "structure": {"cell": {"a": 3.286, "c": 11.808}, "sites": [["Ta", "2g", 0, 0, 0.3545], ["Ta", "2h", "1/3", "2/3", 0.1605], ["Ge", "1a", 0, 0, 0], ["C", "2i", "2/3", "1/3", 0.2553], ["P", "1d", "1/3", "2/3", 0.5]], "relaxed_in": "r²SCAN", "starting_structure": "a calculated one from the Open Quantum Materials Database"}, "values": {"plasma_frequency_eV": 4.36, "rms_fermi_velocity_1e5_m_per_s": 6.26, "resistivity_times_mean_free_path_1e-16_ohm_m2": 17.5, "lowest_plasma_frequency_eV": 4.27, "highest_plasma_frequency_eV": 4.55, "resistivity_times_mean_free_path_along_best_axis_1e-16_ohm_m2": 15.9, "resistivity_times_mean_free_path_along_worst_axis_1e-16_ohm_m2": 18.4}, "ground_state": {"method": "r²SCAN", "program": "dft", "energy_above_hull_meV_per_atom": 14, "magnetic_order": "none"}, "notes_on_the_results": {"notes": ["The plasma frequency is 4.27 eV in the ab plane and 4.55 along c, with a root mean square of 4.36. On their own k-mesh, these sums have 0.26 states per eV and atom at the Fermi level.", "The resistivity times λ is 18.4 × 10⁻¹⁶ Ω m² in the ab plane and 15.9 along c, with a harmonic mean of 17.5."]}, "run_times": {"this_property": ["r²SCAN single point with band energies, 2 runs (8 atoms, 576 k-points): 19 s (bands at 72 k-points) and 25 s (bands at 176 k-points) on 4 vCPUs (AMD EPYC).", "r²SCAN single point with band energies (8 atoms, 576 k-points, bands at 320 k-points): 13 s on 16 vCPUs (AMD EPYC).", "BoltzTraP2, band interpolation and Boltzmann transport, 2 runs (8 atoms, 5 bands): 11 s (176 irreducible k-points) and 12 s (72 irreducible k-points) on 4 vCPUs (AMD EPYC).", "Together these used 7.9 vCPU-minutes."]}}